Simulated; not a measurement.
{"formula": "Ni8Pt2Si", "space_group": "C2/m", "property": "magnetocrystalline anisotropy and orbital moments", "method": {"name": "r²SCAN with spin–orbit coupling, in the projected form, by second variation, summed by tetrahedra, without the spins' canting", "program": "dft", "known_error": "On 20 ferromagnetic metals in our tests, given their measured structures and orders, it had the measured easy direction for 16 and the anisotropy constant within a factor of two for 10, but another order can reverse its sign. r²SCAN has no unique form for spins that can tilt. On 60 random magnets with small cells, in the DFT code but with smearing, older PAW data and coarser k-meshes, the spin–orbit part in its multicollinear form, which we trust less, differed from the projected form's by a median of 21%, and had the other sign for 6."}, "notes": ["The anisotropy field is 2K/M, the magnetic hardness is √(K/μ₀M²), and the bound on the energy product is for a coercivity as large as that field.", "With so heavy an element, second variation can be a third off a self-consistent result.", "The anisotropy is for 0 K, and includes the dipolar energy. We haven't tested the orbital moments against measurements.", "An element's sites are numbered as they come in the structure.", "The remaining notes are on the crystal's structure and ground state.", "r²SCAN can give a metal moments that are too large, or that the real one lacks, and can choose the wrong order."], "structure": {"cell": {"a": 12.837, "b": 3.609, "c": 5.668, "beta": 106.2}, "sites": [["Ni", "4i", 0.0848, 0, 0.437], ["Ni", "4i", 0.1721, 0, 0.9094], ["Ni", "4i", 0.3697, 0, 0.8303], ["Ni", "4i", 0.4595, 0, 0.2707], ["Pt", "4i", 0.2786, 0, 0.3544], ["Si", "2a", 0, 0, 0]], "relaxed_in": "r²SCAN", "starting_structure": "a calculated one from the Alexandria database"}, "values": {"anisotropy_constant_MJ_per_m3": 2.37, "anisotropy_energy_meV_per_magnetic_atom": 0.23, "easy_axis": "[0.66 0 1]", "hard_axis": "b", "direction_is_clear_of_the_k_point_error": true, "anisotropy_field_T": 14, "magnetic_hardness_parameter": 3.95, "bound_on_the_energy_product_kJ_per_m3": 38, "spin_magnetisation_T": 0.44, "orbital_moments_μB": {"spins along [0.66 0 1]": {"Ni1": 0.038, "Ni2": 0.016, "Ni3": 0.033, "Ni4": 0.027, "Pt": 0.066}, "spins along [−0.21 0 1]": {"Ni1": 0.017, "Ni2": 0.024, "Ni3": 0.018, "Ni4": 0.032, "Pt": 0.08}}}, "ground_state": {"method": "r²SCAN", "program": "dft", "energy_above_hull_meV_per_atom": 45, "magnetic_order": "ferromagnetic"}, "notes_on_the_results": {"notes": ["Spin–orbit coupling is added to the collinear state by second variation. In r²SCAN the spin moments within atomic spheres are Ni1 0.61, Ni2 0.60, Ni3 0.51, Ni4 0.62, Pt 0.26 μB.", "The easiest direction is [0.66 0 1]. Spins along [−0.21 0 1] cost 0.233 meV per magnetic atom more, and along b, the hardest, 0.368. The barrier between the first two is K = 2.37 MJ/m³, to within about 0.14 from the k-points and how they are summed.", "In meV per magnetic atom, the energy along [−0.21 0 1] less that along [0.66 0 1] is made of +0.210 from spin–orbit coupling in second variation with smearing, +0.023 from removing the smearing and +0.000 from the dipolar fields between the atoms (without a sample's shape). Half the change in each element's spin–orbit energy is Ni +0.033, Pt +0.157, Si +0.000. That splits what two elements cause together equally between them, and would add up to the first part if second order were exact.", "Orbital moments are means over a site's atoms, projected on orthogonalised (Löwdin) atomic orbitals, in second variation, and positive where parallel to the atom's spin.", "The dipolar part is summed over the spin density of the run without spin–orbit coupling. It leaves out each atom's field on itself, taking an atom to be all the points that lie nearest to it.", "In its projected form, r²SCAN sees the spin density only along the direction that is being tested, so a tilt of the spins away from that direction has no exchange field. Symmetry lets the spins cant when they lie along some of these directions. The projected form leaves out the energy of that canting, which can exceed the whole anisotropy, and reverse its sign.", "The finest k-mesh has 2,688 points. The directions' energies are summed on it by tetrahedra, which have no smearing but converge more slowly with the k-mesh. The density, the spin and orbital moments and the elements' shares have a Gaussian smearing of 0.1 eV. The PAW data and the cutoff, of 627 eV, are the defaults of the DFT code."]}, "run_times": {"this_property": ["r²SCAN single point (11 atoms, 336 k-points, spin-polarised): 38 s on 8 vCPUs (Intel Xeon).", "NumPy and SciPy, dipolar sum over the spin density: 5 s on 8 vCPUs (Intel Xeon).", "r²SCAN single point with force-theorem magnetic anisotropy, continued from the converged state (11 atoms, 336 k-points, 2,688-point k-mesh for the non-self-consistent bands, spin-polarised): 6.5 min on 8 vCPUs (Intel Xeon).", "Together these used 57 vCPU-minutes."]}}